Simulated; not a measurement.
{"formula": "LaAuSb2", "space_group": "P4/nmm", "property": "relaxed structure and ground state", "method": {"name": "PBE+D3", "program": "dft", "in_general": "The crystal is relaxed with density functional theory in a plane-wave PAW code, using PBE+D3, with spin. That is PBE, a GGA functional, with the D3(BJ) correction for dispersion forces. DFT starts from a learned potential's guess (PET-MAD or PET-OMat) where that lies near the starting structure, and from the starting structure too where the guess goes far. A few collinear magnetic orders are tried wherever a moment survives, and the relaxation keeps the starting symmetry unless such an order lowers it. All this is at 0 K, for perfectly ordered crystals, without zero-point energy, spin–orbit coupling or a Hubbard U."}, "values": {"volume_Å3_per_atom": 25.35, "density_g_per_cm3": 9.49, "formation_energy_eV_per_atom": -0.808, "band_gap_eV": 0.0, "magnetic_order": "none"}, "structure": {"origin_choice": 2, "cell": {"a": 4.436, "c": 10.306}, "sites": [["La", "2c", 0.25, 0.25, 0.2529], ["Au", "2a", 0.75, 0.25, 0], ["Sb", "2b", 0.75, 0.25, 0.5], ["Sb", "2c", 0.25, 0.25, 0.8237]], "relaxed_in": "PBE+D3", "starting_structure": "a measured one from the Crystallography Open Database", "before_relaxation": {"space_group": "P4/nmm", "origin_choice": 2, "cell": {"a": 4.436, "c": 10.432}, "sites": [["La", "2c", 0.25, 0.25, 0.2468], ["Au", "2a", 0.75, 0.25, 0], ["Sb", "2b", 0.75, 0.25, 0.5], ["Sb", "2c", 0.25, 0.25, 0.8306]]}}, "measured": ["Measured at an unlisted temperature: a = 4.436 Å and c = 10.432 Å (Journal of Alloys and Compounds 245, 5, 1996; COD 1510213). The relaxed volume is 1.2% smaller. In the measured cell, the relaxed fractional coordinates put every atom within 0.08 Å of its measured place."], "notes_on_the_results": {"notes": ["Relaxed LaAuSb₂: space group P4/nmm, 8 atoms in the primitive cell, 25.35 Å³ per atom, 9.49 g/cm³", "Neighbours: La has 8 Sb (4 at 3.23 and 4 at 3.38 Å) and 4 Au at 3.42 Å [distorted cuboctahedron]. Au has 4 Sb at 2.87 Å, 4 Au at 3.14 Å and 4 La at 3.42 Å. Sb1 has 4 Sb at 3.14 Å and 4 La at 3.38 Å. Sb2 has 4 Au at 2.87 Å and 4 La at 3.23 Å.", "Formation energy: −0.808 eV per atom, from double hcp La (space group P6_3/mmc), fcc Au (space group Fm-3m) and rhombohedral Sb (space group R-3m).", "Magnetism: no moments. No lower state came from starting with parallel spins.", "Band gap (PBE+D3): none, so it is a metal. The density of states at the Fermi level, averaged over about 0.1 eV, is 0.37 per eV per atom."]}, "run_times": {"this_calculation": ["PBE+D3 single point, 5 runs (8 atoms): from 10 s (192 k-points, light settings) to 20 s (432 k-points) on 4 vCPUs (Intel Xeon), summing to 75 s.", "PBE+D3 relaxation, 2 runs (8 atoms): 10 s (192 k-points, 5 steps) and 26 s (432 k-points, 4 steps) on 4 vCPUs.", "PBE+D3 single point with band energies (8 atoms, 256 k-points, bands at 115 k-points): 12 s on 4 vCPUs (AMD EPYC).", "s-dftd3, D3 dispersion energies at several volumes (8 atoms): 1 s on 4 vCPUs (AMD EPYC).", "Together these used 8.3 vCPU-minutes."]}}